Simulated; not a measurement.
{"formula": "Zr3TiO8", "space_group": "I-42m", "property": "point defect", "of": {"defect": "Nb on Zr's site", "site": ["Zr", "4d", 0, 0.5, 0.25]}, "method": {"name": "DD-RSH-CAM supercell at one k-point, with the atoms held where r²SCAN left them after a search in PBEsol, and corrected for its size", "program": "VASP 6.6.1, with our DFT code for the band gap and the permittivities, and pydefect 0.10.1 for the correction", "known_error": "Seventeen donors' levels were 0.19 eV from measured ones on average, but the six deeper than 0.1 eV were 0.4 off and the worst 1.7."}, "notes": ["Charges from +1 to −1 were calculated, in a supercell of 60 atoms whose images lie 9.5 Å apart. There, at one mean-value k-point, away from Γ, VASP relaxed nine defect structures with PBEsol, and then, with r²SCAN, the best at each charge that the defect held. A relaxation stops, often at its first step in the second functional, once it is predicted to gain under 4 meV more in the first or 8 meV in the second, and that gain is counted. One that runs out of steps may have up to 50 meV left. The size correction (after Kumagai and Oba) uses a static permittivity of 18 to 49 by axis. Of two sites it is on the one that is lowest at a charge of +1, by 0.33 eV in PBEsol. Its other charges were started only there, and on another site its levels may differ.", "VASP then ran DD-RSH-CAM on three of the defect's structures and on the perfect cell, with the atoms held. Those are the states that were stable in r²SCAN or might become so, and the hybrid hasn't tested any other charge. The valence-band top is the perfect cell's highest level, moved by r²SCAN's step from its k-point to the true top, and the gap of 6.1 eV is DD-RSH-CAM's by our DFT code. DD-RSH-CAM's share of exact exchange falls from 100% at short range to 19% at long range, which is the inverse of the crystal's electronic permittivity, and is half way between at 0.3 Å. Where a band edge is made of d levels whose shell isn't full, DD-RSH-CAM's gap can be far too wide: by 1 to 3 eV in the monoxides from MnO to NiO (Liu et al., 2020, J. Phys.: Condens. Matter 32, 015502). In our tests it is 0.7 eV too wide in TiO₂, whose shell is empty, and in LiCoO₂, whose cobalt has no moment, it is 6.5 eV where HSE06 gives 4.2.", "Where Nb has a partly filled d or f shell, its levels are less sure, since its structures and spins are r²SCAN's, and a hybrid too can misplace such a shell.", "Only the nearest neighbours are listed, so longer bonds may be left out.", "The remaining notes are on the crystal's structure and ground state.", "In a wide-gap oxide of Ti, V, Nb, Ta, Mo or W, the gap in r²SCAN is typically 0 to 15% below the measured edge of absorption, by our tests."], "caution": "Some of these results are doubtful; see the notes after them.", "values": {"host_band_gap_eV": 6.13, "stable_charges": [1, 0], "further_charges_may_be_stable": true, "transition_levels": [{"charges": "+1/0", "above_valence_band_eV": 4.21, "below_conduction_band_eV": 1.93}]}, "structure": {"cell": {"a": 5.041, "c": 10.462}, "sites": [["Zr", "2a", 0, 0, 0], ["Zr", "4d", 0, 0.5, 0.25], ["Ti", "2b", 0, 0, 0.5], ["O", "8i", 0.2073, 0.2073, 0.1572], ["O", "8i", 0.2222, 0.2222, 0.4085]], "relaxed_in": "r²SCAN", "starting_structure": "a calculated one from the Materials Project"}, "ground_state": {"method": "r²SCAN", "program": "our DFT code", "energy_above_hull_meV_per_atom": 22, "magnetic_order": "none"}, "notes_on_the_results": {"notes": ["The study in r²SCAN has these doubts. At a charge of −1, but for the move of the conduction-band bottom to HSE06's, electrons are bound hardly more deeply than in the perfect crystal, if at all, and may lie on the host. So that charge isn't counted. Whether a charge more negative than 0 is stable isn't known, since that turns on an energy that this method can't give. The hybrid ran only on its structures, so a level beside a charge of −1 isn't settled here either.", "As the Fermi level rises through the gap, the defect's charge goes from +1 to 0. (+1/0) lies 4.21 eV above the valence-band top and 1.93 eV below the conduction-band bottom. No negative state was found to be stable in the gap (though the crossing (0/−1) lies only 0.14 eV inside the conduction band).", "Counting from the valence-band top, the study from r²SCAN's energies, in HSE06's gap of 5.1 eV, has (+1/0) at 3.94 eV; (0/−1) at 4.93 eV. That puts (+1/0) 1.19 eV and (0/−1) 0.20 eV below HSE06's conduction-band bottom. Not all of that study's levels are settled.", "At a charge of +1, it has 8 O at 1.94 to 2.49 Å, where Zr had 8 O at 2.05 to 2.44 Å. At a charge of 0, with one unpaired electron and 93% of the atoms' spin on one Nb, it has 8 O at 2.01 to 2.52 Å, where Zr had 8 O at 2.05 to 2.44 Å.", "At a charge of −1, DD-RSH-CAM leaves a force of 1.2 eV/Å, net of any in the perfect cell, on an atom of a localised state that misses being stable by 0.14 eV, so that state might gain up to some tenths of an eV by relaxing."]}, "run_times": {"this_property": ["Our DFT code, r²SCAN DFPT permittivity and Born charges with their ground state (12 atoms, 75 k-points, further k-points of its own for the field's response): 14 s on 4 vCPUs (Intel Xeon 6975P-C).", "Our DFT code, RPA@r²SCAN dielectric matrix at one q-point with its ground state (12 atoms, 9 k-points, 1,193 empty bands, 150 eV screening cutoff): 40 s on 16 vCPUs (AMD EPYC).", "Our DFT code, DD-RSH-CAM single point (12 atoms, 75 k-points): 21 s on 16 vCPUs (AMD EPYC).", "Our DFT code, DD-RSH-CAM's screened stand-in single point with band energies (12 atoms, 75 k-points, bands at 6 k-points): 60 s on 16 vCPUs (AMD EPYC).", "Our DFT code, r²SCAN single point (12 atoms, 75 k-points): 4 s on 4 vCPUs (AMD EPYC 9R45).", "Our DFT code, HSE06 single point with band energies (12 atoms, 75 k-points, bands at 6 k-points): 58 s on 16 vCPUs (AMD EPYC).", "Our DFT code, r²SCAN single point with band energies (12 atoms, 147 k-points, bands at 4 k-points): 7 s on 4 vCPUs (AMD EPYC).", "Our DFT code, r²SCAN DFPT Γ-point phonons, permittivity and Born charges with their ground state (12 atoms, 75 k-points, further k-points of its own for the field's response): 16 s on 16 vCPUs (Intel Xeon).", "pydefect, finite-size charge corrections, 11 runs: 2 to 4 s each on 4 vCPUs (AMD EPYC), summing to 28 s.", "Its runs, timed or not, include those on the perfect crystal, and the semilocal search for the defect's structures."]}}